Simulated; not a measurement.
{"formula": "Ca3PdAu8", "space_group": "R3m", "property": "band gap", "method": {"name": "HSE06, without phonons or spin–orbit coupling", "program": "dft", "known_error": "In our tests HSE06 closed several narrow gaps, of up to 0.3 eV, and an optical one of 0.75 eV. A zero can also be false where the real crystal has a lower symmetry."}, "values": {"band_gap_eV": 0.0, "band_gap_with_spin_orbit_eV": null}, "structure": {"cell": {"a": 5.551, "c": 27.39}, "sites": [["Ca", "3a", 0, 0, 0], ["Ca", "3a", 0, 0, 0.1306], ["Ca", "3a", 0, 0, 0.5224], ["Pd", "3a", 0, 0, 0.6412], ["Au", "3a", 0, 0, 0.32], ["Au", "3a", 0, 0, 0.82], ["Au", "9b", 0.1665, 0.8335, 0.4033], ["Au", "9b", 0.1679, 0.8321, 0.9037]], "relaxed_in": "r²SCAN", "starting_structure": "a calculated one from the Alexandria database"}, "ground_state": {"method": "r²SCAN", "program": "dft", "energy_above_hull_meV_per_atom": 68, "band_gap_eV": 0.0, "band_gap_with_spin_orbit_eV": 0.0, "magnetic_order": "none"}, "notes_on_the_results": {"notes": ["HSE06 with spin–orbit coupling wasn't run, since so plain a metal would have no gap with it either."]}, "run_times": {"this_property": ["HSE06 single point with band energies (12 atoms, 64 k-points, bands at 10 k-points): 51 s on 16 vCPUs (AMD EPYC)."]}}